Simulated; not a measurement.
{"formula": "CaSe", "space_group": "Fm-3m", "property": "the electronic and static permittivities, Born charges and optical vibrations at Γ", "method": {"name": "the dielectric response, starting from the crystal as relaxed in HSE06", "program": "our DFT code", "run_in": "HSE06", "as_run": ["Our DFT code calculated the response to a field and the vibrations at Γ by perturbation theory in HSE06, for the relaxed crystal."], "by_quantity": ["birefringence: HSE06, of the electrons alone, at long wavelengths; in size", "refractive index: HSE06, of the electrons alone, at long wavelengths"], "in_general": "Perturbation theory gives the electronic permittivity and, except in most magnets, the Born charges. Where it can't take the ground state's functional, another stands in. Harmonic vibrations give the ions' part. Against measurements, r²SCAN's electronic permittivity was typically 5% off (HSE06's 2%), at worst 31% high or 66% low, and the top frequency 3%. Across 120 crystals, r²SCAN's static permittivity was typically 4% off below 20, and 21% above. Our DFT code gives the electrons' response and force constants. A repeat uses VASP. Our own scripts take slopes where runs give only forces or Berry phases, impose symmetry and sum rules, find the modes, and apply Gonze and Lee's formulas."}, "notes": ["Our DFT code calculated the response to a field and the vibrations at Γ by perturbation theory in HSE06, for the relaxed crystal."], "values": {"electronic_permittivity": 4.96, "static_permittivity": 11.0, "refractive_index": 2.226, "birefringence": 0, "lowest_optical_vibration_at_Γ_in_cm⁻¹": 177, "highest_vibration_at_Γ_without_the_longitudinal_shift_in_cm⁻¹": 177, "highest_vibration_at_Γ_with_the_longitudinal_shift_in_cm⁻¹": 263}, "structure": {"cell": {"a": 5.946}, "sites": [["Ca", "4a", 0, 0, 0], ["Se", "4b", 0.5, 0.5, 0.5]], "relaxed_in": "HSE06", "starting_structure": "a measured one from the Crystallography Open Database"}, "notes_on_the_results": {"notes": ["Electronic permittivity ε∞, with the ions held: 4.96. Well below the gap and above the vibrations, the mean gives a refractive index of 2.226.", "Born charges in e, as means over directions: Ca +2.32, Se −2.32.", "Static permittivity, with the ions free and the cell held: 11.0. The ions' part comes from the vibration at 177 cm⁻¹, whose kinetic energy is 66% Ca and 34% Se.", "Optical vibrations at Γ, without the longitudinal shift, in cm⁻¹: 177* (×3). Those marked * are infrared-active. With the field that a long polar wave brings, the highest frequency in any direction is 263 cm⁻¹."]}, "run_times": {"this_calculation": ["Our DFT code, HSE06 DFPT Γ-point phonons with their ground state (2 atoms, 6×6×6 k-mesh): 18 s on 16 vCPUs (Intel Xeon).", "Our DFT code, HSE06 single point (2 atoms, 4×4×4 k-mesh): 4 s on 16 vCPUs (Intel Xeon).", "Our DFT code, HSE06 DFPT permittivity and Born charges with their ground state (2 atoms, 4×4×4 k-mesh, 4×4×4 k-mesh for the field's response in a reduced basis, 3×3×3 k-mesh for the exact exchange in that response): 31 s on 16 vCPUs (Intel Xeon).", "Together these used 14 vCPU-minutes."]}}